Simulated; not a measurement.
{"formula": "C2H7N4SBr", "space_group": "P-1", "property": "band gap", "method": {"name": "HSE06, without phonons or spin–orbit coupling, but for the values that name the coupling", "program": "dft", "known_error": "In our tests on crystals of molecules or rare-gas atoms, HSE06's gap was 2 to 4.6 eV narrower than our G₀W₀'s and 3.8 narrower than one measured band gap, though 0.3 above one edge of absorption."}, "notes": ["HSE06's band edges were sought on its k-mesh, at points where the ground state's bands lie at or near their edges, and where its own levels pointed to a narrower gap. So a place that symmetry doesn't fix is usually taken from those bands, and is only rough.", "Coordinates of k are in the reciprocal axes of the conventional cell."], "caution": "The crystal's structure or ground state is in some doubt; see the notes after the results.", "structure": {"cell": {"a": 4.656, "b": 7.744, "c": 9.314, "alpha": 93.19, "beta": 91.52, "gamma": 103.93}, "sites": [["C", "2i", 0.0501, 0.1399, 0.2369], ["C", "2i", 0.2211, 0.6463, 0.6583], ["H", "2i", 0.058, 0.3871, 0.1754], ["H", "2i", 0.0061, 0.8923, 0.3036], ["H", "2i", 0.1935, 0.9731, 0.6017], ["H", "2i", 0.2293, 0.4473, 0.7929], ["H", "2i", 0.3207, 0.219, 0.0692], ["H", "2i", 0.2824, 0.0001, 0.1175], ["H", "2i", 0.432, 0.4464, 0.6378], ["N", "2i", 0.0642, 0.994, 0.6842], ["N", "2i", 0.023, 0.7001, 0.7482], ["N", "2i", 0.2397, 0.1226, 0.1373], ["N", "2i", 0.3092, 0.5076, 0.703], ["S", "2i", 0.3385, 0.7412, 0.5052], ["Br", "2i", 0.2758, 0.6993, 0.1033]], "relaxed_in": "r²SCAN+rVV10", "starting_structure": "a measured one from the Crystallography Open Database"}, "values": {"band_gap_eV": 4.24, "gap_type": "indirect", "valence_top_at": "zone-boundary point k = (0, 0.5, −0.5)", "conduction_bottom_at": "zone-boundary point k = (−0.5, 0.5, 0.5)", "least_direct_gap_eV": 4.43, "least_direct_gap_at": "near k = (−0.29, 0.3, 0.4)", "band_gap_with_spin_orbit_eV": 4.21}, "ground_state": {"method": "r²SCAN+rVV10", "program": "dft", "energy_above_hull_meV_per_atom": 52, "band_gap_eV": 3.45, "magnetic_order": "none"}, "notes_on_the_results": {"notes": ["The gap with spin–orbit coupling is HSE06's, less the 0.03 eV that the coupling takes from the gap in r²SCAN on this structure.", "The remaining notes are on the crystal's structure and ground state.", "Its volume ends 6% smaller and its cell's a ends 6% shorter than in the measured structure from which it began. The calculation leaves out thermal and zero-point expansion."]}, "run_times": {"this_property": ["HSE06 single point with band energies (30 atoms, 16 k-points, bands at 5 k-points): 15 s on 16 vCPUs (AMD EPYC).", "r²SCAN single point (30 atoms, 30 k-points): 12 s on 4 vCPUs (AMD EPYC).", "r²SCAN single point (30 atoms, 120 k-points): 8 s on 16 vCPUs (AMD EPYC).", "r²SCAN single point with band energies, 3 runs (30 atoms, 30 k-points): from 6 s (bands at 15 k-points) to 10 s (bands at 138 k-points) on 16 vCPUs (AMD EPYC), summing to 24 s.", "r²SCAN+SOC single point with band energies (30 atoms, 30 k-points, with a search for the band edges over many further k-points): 16 s on 16 vCPUs (AMD EPYC).", "Together these used 18 vCPU-minutes.", "Of these, the runs added for a study of the band edges with spin–orbit coupling (methods run: r²SCAN, r²SCAN+SOC) used 14 vCPU-minutes.", "A calculation may also rest on runs that weren't added for it."]}}